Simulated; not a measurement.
{"formula": "K2Mn3(SO4)3(OH)2·2H2O", "space_group": "Cmc2_1", "property": "dielectric response", "method": {"name": "r²SCAN+U (U = 1.7 eV on Mn) finite displacements for the vibrations and the Born charges, by forces and Berry phases, and HSE06 perturbation theory for the electronic permittivity, at 0 K, in its magnetic order", "program": "dft", "known_error": "In our tests of this method on magnetic insulators in which HSE06 gave a value, most of them with a U, the electronic permittivity was typically 5% from the measured one (12 crystals, whose mean errors reached 10%), and the static one typically 7% (15, many measured at room temperature, whose mean errors reached 21%), but no tested crystal was molecular or hydrogen-bonded."}, "notes": ["Perturbation theory here doesn't take r²SCAN with spin, so the electronic permittivity is HSE06's, on the same structure.", "Harmonic stretches of bonds to H lie several per cent above the real ones.", "The indices and the reflectance, at normal incidence, hold well below the gap and above the vibrations, and the polarisability is by Clausius and Mossotti's relation. A single permittivity is a mean over directions, and the single index and the reflectance follow from the mean electronic permittivity. The principal indices are listed lowest first, and the birefringence is their spread.", "Tensors have x along a and y in the plane of a and b, and a Born tensor is that of the atom at its site's listed position, with a row for each direction of the field. An element's sites are numbered in the structure's order.", "The listed frequencies are harmonic, at Γ and transverse, with each degenerate set given once, and a negative one is imaginary. Stability away from Γ wasn't calculated.", "The remaining notes are on the crystal's structure and ground state.", "In our tests on oxides of divalent Mn or Ni, the gap in r²SCAN with a U was mostly too narrow, by up to 1.8 eV.", "r²SCAN+U can choose the wrong magnetic order, or give one to a crystal that really has none."], "caution": "Some of these results are doubtful; see the notes after them.", "structure": {"cell": {"a": 18.069, "b": 7.731, "c": 9.936}, "sites": [["K", "8b", 0.1924, 0.0452, 0], ["Mn", "4a", 0, 0.1949, 0.2662], ["Mn", "8b", 0.0888, 0.4643, 0.5504], ["H", "4a", 0, 0.1956, 0.5185], ["H", "4a", 0, 0.4748, 0.7653], ["H", "8b", 0.091, 0.1708, 0.7104], ["H", "8b", 0.17, 0.2538, 0.7166], ["S", "4a", 0, 0.1839, 0.9391], ["S", "8b", 0.1786, 0.3002, 0.276], ["O", "4a", 0, 0.0651, 0.056], ["O", "4a", 0, 0.0835, 0.8109], ["O", "4a", 0, 0.3023, 0.4672], ["O", "4a", 0, 0.4528, 0.1861], ["O", "8b", 0.0672, 0.2928, 0.9404], ["O", "8b", 0.1217, 0.1609, 0.2683], ["O", "8b", 0.1281, 0.2289, 0.6558], ["O", "8b", 0.1605, 0.4224, 0.385], ["O", "8b", 0.1818, 0.3922, 0.1446], ["O", "8b", 0.2508, 0.2199, 0.3051]], "relaxed_in": "r²SCAN+U (U = 1.7 eV on Mn)", "starting_structure": "a calculated one from the Materials Project"}, "values": {"static_permittivity": null, "electronic_permittivity": 2.47, "ionic_permittivity": null, "refractive_index": 1.57, "principal_refractive_indices": [1.562, 1.574, 1.576], "birefringence": 0.013, "reflectance_below_the_gap": 0.049, "electronic_polarisability_Å3_per_formula_unit": 27.2, "static_permittivity_tensor": null, "electronic_permittivity_tensor": [[2.48, 0, 0], [0, 2.44, 0], [0, 0, 2.48]], "born_charges_e": [{"site": "K", "mean": 1.22, "tensor": [[1.24, -0.02, -0.06], [-0.04, 1.19, 0.09], [-0.05, 0.02, 1.23]]}, {"site": "Mn1", "mean": 2.37, "tensor": [[2.34, 0, 0], [0, 2.39, -0.02], [0, -0.13, 2.39]]}, {"site": "Mn2", "mean": 2.34, "tensor": [[2.29, -0.14, -0.01], [-0.03, 2.33, 0.1], [0.03, 0.16, 2.39]]}, {"site": "H1", "mean": 0.43, "tensor": [[0.31, 0, 0], [0, 0.68, -0.07], [0, 0, 0.3]]}, {"site": "H2", "mean": 0.36, "tensor": [[0.33, 0, 0], [0, 0.37, -0.03], [0, -0.03, 0.38]]}, {"site": "H3", "mean": 0.52, "tensor": [[0.59, 0.1, -0.19], [0.1, 0.49, -0.01], [-0.26, -0.08, 0.48]]}, {"site": "H4", "mean": 0.69, "tensor": [[1.27, 0.11, 0.5], [-0.07, 0.36, 0], [0.35, 0.11, 0.45]]}, {"site": "S1", "mean": 3.47, "tensor": [[3.14, 0, 0], [0, 3.58, 0.32], [0, 0.02, 3.68]]}, {"site": "S2", "mean": 3.52, "tensor": [[3.67, -0.11, 0.21], [-0.01, 3.31, 0], [-0.07, 0.18, 3.59]]}, {"site": "O1", "mean": -1.5, "tensor": [[-0.85, 0, 0], [0, -1.63, 0.37], [0, 0.4, -2.02]]}, {"site": "O2", "mean": -1.68, "tensor": [[-1.07, 0, 0], [0, -1.88, -0.81], [0, -0.69, -2.08]]}, {"site": "O3", "mean": -1.42, "tensor": [[-1.34, 0, 0], [0, -1.4, -0.28], [0, -0.4, -1.51]]}, {"site": "O4", "mean": -1.34, "tensor": [[-1.33, 0, 0], [0, -1.34, 0.25], [0, 0.39, -1.36]]}, {"site": "O5", "mean": -1.45, "tensor": [[-1.6, -0.56, -0.07], [-0.64, -1.67, -0.21], [-0.1, -0.16, -1.07]]}, {"site": "O6", "mean": -1.5, "tensor": [[-2.0, -0.55, -0.07], [-0.56, -1.52, -0.03], [-0.02, -0.04, -0.98]]}, {"site": "O7", "mean": -1.12, "tensor": [[-1.37, 0.04, -0.26], [0.12, -1.09, 0.13], [-0.12, 0.12, -0.91]]}, {"site": "O8", "mean": -1.52, "tensor": [[-1.26, 0.25, 0.41], [0.25, -1.34, -0.69], [0.42, -0.71, -1.97]]}, {"site": "O9", "mean": -1.52, "tensor": [[-1.21, 0.12, -0.11], [0.12, -1.33, 0.56], [-0.12, 0.64, -2.03]]}, {"site": "O10", "mean": -1.52, "tensor": [[-2.39, 0.46, -0.11], [0.43, -1.11, 0.07], [0.02, 0.03, -1.08]]}], "infrared_active_frequencies_cm-1": [17, 63, 64, 67, 75, 79, 82, 87, 88, 92, 94, 97, 97, 101, 102, 109, 110, 110, 116, 116, 116, 126, 127, 129, 132, 134, 139, 141, 142, 142, 149, 150, 155, 164, 165, 170, 176, 179, 180, 182, 183, 191, 198, 198, 207, 222, 222, 225, 237, 244, 245, 257, 266, 276, 289, 297, 317, 324, 326, 330, 339, 342, 346, 387, 421, 429, 434, 439, 441, 441, 463, 465, 466, 467, 472, 544, 549, 567, 587, 599, 600, 605, 608, 608, 611, 614, 615, 620, 621, 627, 628, 633, 638, 686, 697, 703, 760, 797, 805, 818, 820, 830, 890, 906, 984, 986, 987, 989, 993, 1070, 1073, 1084, 1087, 1100, 1111, 1115, 1126, 1137, 1144, 1146, 1157, 1179, 1185, 1656, 1659, 1662, 3289, 3293, 3296, 3620, 3637, 3637, 3666, 3667, 3759, 3761], "permittivity_that_each_adds": null, "other_optical_frequencies_cm-1": [-26, 55, 80, 83, 91, 102, 104, 112, 116, 124, 131, 143, 164, 171, 185, 215, 219, 232, 283, 306, 349, 434, 442, 468, 543, 589, 608, 610, 624, 640, 681, 763, 828, 986, 1083, 1116, 1136, 1175, 1655, 3288, 3620], "highest_polar_longitudinal_frequency_cm-1": 3761}, "ground_state": {"method": "r²SCAN+U", "program": "dft", "energy_above_hull_meV_per_atom": 0, "magnetic_order": "ferrimagnetic", "kind_of_order_is_decided_in_this_method": false}, "notes_on_the_results": {"notes": ["The static permittivity is too unsure to count as a result. A polar vibration, at 17 cm⁻¹, is too near zero to tell whether the crystal would distort, since for such a vibration a real frequency under 34 cm⁻¹ can't be told from an imaginary one. As calculated, the static permittivity would be 9.02 along a, 6.90 along b and 6.91 along c, with a mean of 7.61.", "The lowest optical vibration's kinetic energy is 85% O, and the highest one's 94% H.", "By site, the lowest vibration's kinetic energy is 55% O5 and 18% O1.", "For comparison, the crystal was relaxed again and calculated wholly in PBEsol, with a U of 3.9 eV on Mn. Its volume there is 0.5% smaller. Its gap on the k-mesh is then 3.76 eV. That gives a mean electronic permittivity of 2.68 and no firm static one, with the lowest vibration at 48i cm⁻¹. That relaxation, and any run in PBEsol with phonons or Berry phases, count in this record's times, but not in its values.", "The remaining notes are on the crystal's structure and ground state.", "The magnetic order is undecided, since the lowest states are too close to rank with confidence.", "The gap depends on the order: in r²SCAN+U and on the same k-points, another state, with opposed spins and no net moment, has a gap that is 0.05 eV wider."]}, "run_times": {"this_property": ["r²SCAN+U finite-difference Γ-point phonons with their ground state (60 atoms, 3×3×3 k-mesh, spin-polarised): 58 min on 16 vCPUs (Intel Xeon).", "r²SCAN+U single point with Berry-phase polarisation, 99 runs (60 atoms, 3×3×3 k-mesh, spin-polarised): 17 s to 2.9 min each on 16 vCPUs, summing to 97 min.", "HSE06 single point (60 atoms, 6 k-points, spin-polarised): 96 s on 16 vCPUs (Intel Xeon).", "HSE06 DFPT permittivity and Born charges with their ground state (60 atoms, 6 k-points, further k-points of its own for the field's response, spin-polarised): 16 min on 32 vCPUs (Intel Xeon).", "PBEsol+U single point, 2 runs (60 atoms, spin-polarised): 22 s (3×3×3 k-mesh) and 77 s (72 k-points) on 16 vCPUs (Intel Xeon).", "PBEsol+U relaxation (60 atoms, 3×3×3 k-mesh, spin-polarised, 8 steps): 56 s on 16 vCPUs (Intel Xeon).", "PBEsol+U single point with band energies, 2 runs (60 atoms, 72 k-points, spin-polarised): 54 s (bands at 35 k-points) and 1.7 min (bands at 14 k-points) on 16 vCPUs.", "PBEsol+U DFPT Γ-point phonons, permittivity and Born charges with their ground state (60 atoms, 3×3×3 k-mesh, further k-points of its own for the field's response, spin-polarised): 61 min on 16 vCPUs (Intel Xeon).", "Together these used 68 vCPU-hours."]}}